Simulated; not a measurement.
{"molecule": "CoCp(PH3)", "what": "How (cyclopentadienyl)(phosphine)cobalt ionises, takes up an electron and breaks into ions, in the gas", "formula": "C5H8CoP", "ligands": {"Cp": "cyclopentadienyl", "PH3": "phosphine"}, "about": "Each species is calculated as one molecule in vacuum, in its lowest form found. Molecules are chosen to fill series, and some have never been made.", "series": ["The ions of MCp(PH3), in the gas", "The ions of CoCpL (L neutral), in the gas", "Ions by the loss of Cp from MCp(PH3), in the gas", "Ions by the loss of Cp from CoCpL (L neutral), in the gas", "Ions by the loss of PH3 from MCp(PH3), in the gas", "Ions by the loss of L from CoCpL (L neutral), in the gas"], "method": {"program": "PySCF 2.15.1, with density fitting. Our own code converges most of its orbitals, by direct minimisation, moves the atoms, and does some of its sums in a faster order.", "structures": "Relaxed in ωB97X-D3(BJ) and def2-TZVP (def2-SVP on C and H past 12 atoms), with core potentials beyond Kr, and with diffuse s and p functions for an anion. Differences of its forces gave the harmonic vibrations. Hirshfeld's charges and spins rest on spherical, spin-restricted Hartree–Fock atoms in their ground configurations, with fractional fillings.", "search": "A neutral's shapes, conformers and spins were searched with the learned potential OrbMol-v2, and then with DFT. Each ion was relaxed in its likely spins, first in def2-SVP, from the neutral's structure, from forms that the potential proposed and, with up to 8 atoms, from stretched and bent ones. It's the lowest form that any start reached, even if its bonds changed. Other isomers weren't searched for, and may lie lower.", "energies": "Differences of single points on those structures, with all electrons and scalar relativity (X2C), in x2c-TZVPPall with diffuse s, p and d functions (on H, x2c-TZVPall with a diffuse s). Each electronic state is the lowest found in ωB97X-D3(BJ), and the other methods start from it. Open shells are unrestricted, and so is a singlet where that was found to lower it. The main method is ωB97M-V, whose VV10 term is added after convergence, and B2GP-PLYP is a double hybrid. Each species has the spin that is lowest in ωB97M-V, unless all three other functionals put another lower. PBE0, and r²SCAN more so, tend to spread a hole or an extra electron too widely, which makes such ions too stable. An anion counts only if it holds its electron, in ωB97M-V and at its own structure, since the energy of one that doesn't depends on the basis.", "CCSD(T)": "On BHandHLYP's determinant of the same state, in x2c-QZVPPall with diffuse s to f functions (on H, x2c-TZVPPall with diffuse s and p). The empty orbitals are cut to the natural ones with fillings over about 10⁻⁴, and MP2 adds the rest. The valence is correlated, with the outer core of groups 1 to 12 and the filled d shell of groups 13 and 14. It isn't extrapolated to a complete basis.", "shared_terms": "Every method's value includes the same spin–orbit shift, from two-component X2C with Boettger's screening, in a split-valence basis, with 30% exact and 70% non-collinear Slater exchange, whose spin part is scaled where a transition metal's spin would otherwise change. In tests that scaling itself lowered a state by up to 0.14 eV (2% of an ionisation energy), and which states had it isn't recorded. The shift can also miss much of a degenerate level's lowering, which matters most in small radicals of heavy metals. Adiabatic values and thresholds are for 0 K, with the same unscaled zero-point energies. Vertical ones have none. An affinity is positive where the anion lies below the neutral.", "neutrals_whose_search_was_refined_in_PBE0-D3(BJ)_in_dft": ["CoCp(PH3)", "Cp", "CoCp", "PH3"]}, "checks_against_measurements": ["On 24 measured vertical ionisation energies of transition metals' compounds (d⁰ and d¹⁰ halides and oxides, metallocenes and two carbonyls), ωB97M-V is off by a mean of 0.22 eV (2.3%), which passes the limit of 5% that was set beforehand, as do its trends. It had no case like this one, so this counts as unchecked.", "On 23 measured adiabatic ionisation energies of transition metals' compounds (small oxides, carbonyls, Cp compounds and three monofluorides), ωB97M-V is off by a mean of 0.22 eV (2.9%), which passes the limit of 5% that was set beforehand, as do its trends. It had no case like this one, so this counts as unchecked.", "On 36 measured adiabatic electron affinities of transition metals' compounds (mostly oxides and carbonyls, with only two halides), ωB97M-V is off by a mean of 0.20 eV (9.8%), which passes the limit of 12% that was set beforehand, as do its trends. It had no case like this one, so this counts as unchecked.", "On 14 measured vertical detachment energies (two thirds of them of metal halides' closed-shell anions), ωB97M-V is off by a mean of 0.13 eV (2.7%), but that is too few to judge. It gave no value for 1 more. Its mean signed error is -2.0%, and its largest is 0.22 eV. Its differences between related molecules are 17% off, and 5 of the 5 that are clearly not zero have the right sign. The other methods' mean errors are PBE0-D3(BJ) 11.1% on 14, r²SCAN-D4 15.0% on 14, B2GP-PLYP-D3(BJ) 5.4% on 14, CCSD(T) 1.2% on 14.", "On 16 measured thresholds of dissociative ionisation (of halomethanes, three hydrides and three carbonyls), ωB97M-V is off by a mean of 0.25 eV (2.1%), which passes the limit of 3% that was set beforehand, as do its trends. It had no case like this one, so this counts as unchecked.", "Vertical affinities and the other thresholds have no check of their own."], "check_of_the_search": "120 of these molecules, of up to 25 atoms, were drawn at random and calculated again from other starts, with twice the search. Of 63 main-group ones, 59 kept their ionisation energies and adiabatic affinity within 0.05 eV (about 0.5% of an ionisation energy), and in 1 a value changed by over 0.2 eV or only one search found the ion. Of 57 with a transition metal, 54 kept their ionisation energies and adiabatic affinity within 0.05 eV (about 0.5% of an ionisation energy), and in none a value changed by over 0.2 eV or only one search found the ion.", "check_in_a_second_code": "Psi4 1.11 repeated ωB97M-V's single points for 56 small molecules drawn at random, from its own first guess and with no search for the electronic state. Of 99 adiabatic ionisation energies and affinities, 88 agree within 0.02 eV (about 0.2% of an ionisation energy, or 1% of an affinity), and 9 differ by over 0.1 eV. In 8 of those Psi4's total energies are the higher, as they would be if it stopped in a higher state. The median difference is 0.3 meV. ", "doubts": ["Some of these results are doubtful; see the notes after them."], "ionisation": {"vertical_ionisation_energy": {"eV": {"ωB97M-V": 6.51, "PBE0-D3(BJ)": 6.43, "r²SCAN-D4": 6.61, "B2GP-PLYP-D3(BJ)": 6.98, "CCSD(T)": 6.63}, "agreement": "They agree on its sign, and span 0.55 eV (8% of ωB97M-V's).", "of_which_eV": {"spin–orbit": 0.0}}, "adiabatic_ionisation_energy": {"eV": {"ωB97M-V": 6.31, "PBE0-D3(BJ)": 6.26, "r²SCAN-D4": 6.5, "B2GP-PLYP-D3(BJ)": 6.78, "CCSD(T)": 6.46}, "agreement": "They agree on its sign, and span 0.52 eV (8% of ωB97M-V's).", "of_which_eV": {"zero-point": 0.02, "spin–orbit": 0.0}}, "the_ion's_relaxation_from_the_neutral's_structure_in_ωB97M-V_eV": -0.22, "the_orbital_that_is_emptied_in_ωB97M-V": {"percent_on": {"Co 3d": 94, "C 2p": 4}, "rms_radius_Å": 0.9, "without_that_electron_it_is_a": "quartet"}}, "attachment": {"adiabatic_electron_affinity": {"eV": {"ωB97M-V": 0.01, "PBE0-D3(BJ)": 0.0, "r²SCAN-D4": 0.36, "B2GP-PLYP-D3(BJ)": -0.49, "CCSD(T)": -0.17}, "agreement": "They disagree on its sign, and span 0.85 eV.", "of_which_eV": {"zero-point": 0.08, "spin–orbit": 0.0}}, "anion's_vertical_detachment_energy": {"eV": {"ωB97M-V": 0.35, "PBE0-D3(BJ)": 0.34, "r²SCAN-D4": 0.65, "B2GP-PLYP-D3(BJ)": -0.16, "CCSD(T)": 0.2}, "agreement": "They disagree on its sign, and span 0.81 eV (231% of ωB97M-V's).", "of_which_eV": {"spin–orbit": 0.0}}, "the_extra_electron's_orbital_in_the_relaxed_anion_in_ωB97M-V": {"percent_on": {"Co 3d": 62, "Co 4s": 14, "C 2p": 6, "H 1s": 5, "P 3p": 5, "beyond the free atoms' filled and partly filled shells": 8}, "rms_radius_Å": 1.6, "without_that_electron_it_is_a": "triplet"}, "notes": ["At the neutral's structure, CoCp(PH3)⁻ isn't bound in these calculations, so no vertical affinity is given.", "With its dipole of 2.9 D in ωB97M-V, the neutral may hold an electron very weakly at its own structure, farther out than these bases reach."]}, "breaking": {"a_threshold_is": "The least energy that an electron has to bring, for two parts at rest in their lowest forms. An ion can appear later than that, since no barrier or rate of breaking is calculated, and attachment happens only at the molecule's resonances, which aren't calculated either. A negative threshold means that the step gives out energy. To break a bond into neutrals or an ion pair, an electron usually has to excite the molecule first, which can take several eV more than the energy given. Only the breaks that are listed were calculated, and another, such as one within a ligand or the loss of H2 or HX, may need less.", "breaks": [{"parts": [{"species": "Co(PH3)", "name": "(phosphine)cobalt", "spins": {"Co(PH3)": "quartet", "Co(PH3)⁺": "triplet", "Co(PH3)⁻": "quintet"}, "in_ωB97M-V_eV": {"adiabatic ionisation energy": 5.63, "adiabatic electron affinity, to Co(PH3)⁻ (rearranged)": 1.17}, "notes": ["Co(PH3)⁻ has 1 stretched or broken P–H bond (3.16 Å) and 1 new Co–H contact at a bonding distance (1.64 Å).", "In the search's def2-SVP, the lowest form with the neutral's bonds is a triplet 1.0 eV higher, which may not be a minimum."]}, {"species": "Cp", "name": "cyclopentadienyl radical", "spins": {"Cp": "doublet", "Cp⁺": "triplet", "Cp⁻": "singlet"}, "in_ωB97M-V_eV": {"adiabatic ionisation energy": 8.32, "adiabatic electron affinity": 1.78}}], "thresholds": [{"bond dissociation energy at 0 K": "CoCp(PH3) → Co(PH3) + Cp", "eV": {"ωB97M-V": 3.96, "PBE0-D3(BJ)": 3.79, "r²SCAN-D4": 3.94, "B2GP-PLYP-D3(BJ)": 4.07, "CCSD(T)": 4.44}, "agreement": "They agree on its sign, and span 0.65 eV (16% of ωB97M-V's).", "of_which_eV": {"zero-point": -0.2, "spin–orbit": 0.0}}, {"dissociative ionisation": "e⁻ + CoCp(PH3) → Co(PH3)⁺ + Cp + 2 e⁻", "eV": {"ωB97M-V": 9.59, "PBE0-D3(BJ)": 9.65, "r²SCAN-D4": 10.06, "B2GP-PLYP-D3(BJ)": 9.83, "CCSD(T)": 10.25}, "agreement": "They agree on its sign, and span 0.66 eV (7% of ωB97M-V's).", "of_which_eV": {"zero-point": -0.16, "spin–orbit": 0.0}, "dissociation_energy_of_CoCp(PH3)⁺_into_these_in_ωB97M-V_eV": 3.28}, {"dissociative ionisation": "e⁻ + CoCp(PH3) → Co(PH3) + Cp⁺ + 2 e⁻", "eV": {"ωB97M-V": 12.27, "PBE0-D3(BJ)": 12.03, "r²SCAN-D4": 12.14, "B2GP-PLYP-D3(BJ)": 12.26, "CCSD(T)": 12.83}, "agreement": "They agree on its sign, and span 0.80 eV (7% of ωB97M-V's).", "of_which_eV": {"zero-point": -0.12, "spin–orbit": 0.0}, "dissociation_energy_of_CoCp(PH3)⁺_into_these_in_ωB97M-V_eV": 5.97}, {"dissociative attachment": "e⁻ + CoCp(PH3) → Co(PH3)⁻ (rearranged) + Cp", "eV": {"ωB97M-V": 2.79, "PBE0-D3(BJ)": 2.69, "r²SCAN-D4": 2.88, "B2GP-PLYP-D3(BJ)": 3.38, "CCSD(T)": 3.21}, "agreement": "They agree on its sign, and span 0.69 eV (25% of ωB97M-V's).", "of_which_eV": {"zero-point": -0.33, "spin–orbit": 0.0}, "dissociation_energy_of_CoCp(PH3)⁻_into_these_in_ωB97M-V_eV": 2.8}, {"dissociative attachment": "e⁻ + CoCp(PH3) → Co(PH3) + Cp⁻", "eV": {"ωB97M-V": 2.17, "PBE0-D3(BJ)": 2.06, "r²SCAN-D4": 2.25, "B2GP-PLYP-D3(BJ)": 2.24, "CCSD(T)": 2.63}, "agreement": "They agree on its sign, and span 0.57 eV (26% of ωB97M-V's).", "of_which_eV": {"zero-point": -0.2, "spin–orbit": 0.0}, "dissociation_energy_of_CoCp(PH3)⁻_into_these_in_ωB97M-V_eV": 2.18}, {"ion pair": "e⁻ + CoCp(PH3) → Co(PH3)⁺ + Cp⁻ + e⁻", "eV": {"ωB97M-V": 7.8, "PBE0-D3(BJ)": 7.92, "r²SCAN-D4": 8.37, "B2GP-PLYP-D3(BJ)": 7.99, "CCSD(T)": 8.44}, "agreement": "They agree on its sign, and span 0.64 eV (8% of ωB97M-V's).", "of_which_eV": {"zero-point": -0.16, "spin–orbit": 0.0}}]}, {"parts": [{"species": "CoCp", "name": "(cyclopentadienyl)cobalt", "spins": {"CoCp": "triplet", "CoCp⁺": "quartet", "CoCp⁻": "quartet"}, "in_ωB97M-V_eV": {"adiabatic ionisation energy": 6.74, "adiabatic electron affinity": 0.65}}, {"species": "PH3", "name": "phosphine", "spins": {"PH3": "singlet", "PH3⁺": "doublet"}, "in_ωB97M-V_eV": {"adiabatic ionisation energy": 9.85}, "notes": ["No form of PH3⁻ was found that holds its electron and lies less than 1 eV above PH3, in ωB97X-D3(BJ) and without zero-point energy."]}], "thresholds": [{"bond dissociation energy at 0 K": "CoCp(PH3) → CoCp + PH3", "eV": {"ωB97M-V": 1.42, "PBE0-D3(BJ)": 1.61, "r²SCAN-D4": 1.9, "B2GP-PLYP-D3(BJ)": 1.71, "CCSD(T)": 1.6}, "agreement": "They agree on its sign, and span 0.48 eV (34% of ωB97M-V's).", "of_which_eV": {"zero-point": -0.15, "spin–orbit": 0.0}}, {"dissociative ionisation": "e⁻ + CoCp(PH3) → CoCp⁺ + PH3 + 2 e⁻", "eV": {"ωB97M-V": 8.16, "PBE0-D3(BJ)": 8.25, "r²SCAN-D4": 8.62, "B2GP-PLYP-D3(BJ)": 8.77, "CCSD(T)": 8.46}, "agreement": "They agree on its sign, and span 0.61 eV (7% of ωB97M-V's).", "of_which_eV": {"zero-point": -0.1, "spin–orbit": 0.0}, "dissociation_energy_of_CoCp(PH3)⁺_into_these_in_ωB97M-V_eV": 1.85}, {"dissociative ionisation": "e⁻ + CoCp(PH3) → CoCp + PH3⁺ + 2 e⁻", "eV": {"ωB97M-V": 11.26, "PBE0-D3(BJ)": 11.33, "r²SCAN-D4": 11.57, "B2GP-PLYP-D3(BJ)": 11.39, "CCSD(T)": 11.41}, "agreement": "They agree on its sign, and span 0.31 eV (3% of ωB97M-V's).", "of_which_eV": {"zero-point": -0.16, "spin–orbit": 0.0}, "dissociation_energy_of_CoCp(PH3)⁺_into_these_in_ωB97M-V_eV": 4.96}, {"dissociative attachment": "e⁻ + CoCp(PH3) → CoCp⁻ + PH3", "eV": {"ωB97M-V": 0.77, "PBE0-D3(BJ)": 0.8, "r²SCAN-D4": 0.9, "B2GP-PLYP-D3(BJ)": 0.93, "CCSD(T)": 0.81}, "agreement": "They agree on its sign, and span 0.16 eV (21% of ωB97M-V's).", "of_which_eV": {"zero-point": -0.21, "spin–orbit": 0.0}, "dissociation_energy_of_CoCp(PH3)⁻_into_these_in_ωB97M-V_eV": 0.77}, {"ion pair": "e⁻ + CoCp(PH3) → CoCp⁻ + PH3⁺ + e⁻", "eV": {"ωB97M-V": 10.61, "PBE0-D3(BJ)": 10.52, "r²SCAN-D4": 10.57, "B2GP-PLYP-D3(BJ)": 10.62, "CCSD(T)": 10.62}, "agreement": "They agree on its sign, and span 0.10 eV (1% of ωB97M-V's).", "of_which_eV": {"zero-point": -0.22, "spin–orbit": 0.0}}]}], "notes": ["In ωB97M-V the lowest dissociative ionisation here is e⁻ + CoCp(PH3) → CoCp⁺ + PH3 + 2 e⁻, at 8.16 eV. It's the lowest in the other methods too.", "In ωB97M-V the lowest dissociative attachment here is e⁻ + CoCp(PH3) → CoCp⁻ + PH3, at 0.77 eV. It's the lowest in the other methods too."]}, "structures": [{"species": "CoCp(PH3)", "spin": "triplet", "⟨S²⟩_in_ωB97M-V": 2.02, "spins_relaxed": ["singlet", "triplet"], "in_ωB97X-D3(BJ)": {"parts": [{"part": "Co", "count": 1, "Hirshfeld_charge_e": 0.05, "Hirshfeld_spin": 1.86}, {"part": "Cp", "count": 1, "distances_Å": {"Co–C": [2.121, 2.158, 2.158, 2.217, 2.217]}, "Hirshfeld_charge_e": -0.2, "Hirshfeld_spin": 0.12}, {"part": "PH3", "count": 1, "distances_Å": {"Co–P": 2.169}, "Hirshfeld_charge_e": 0.15, "Hirshfeld_spin": 0.02}], "angles_degrees": {"Cp–Co–P": [138]}, "zero_point_energy_eV": 3.045, "atoms_Å": "Co 0.000 0.000 0.000; C 2.043 -0.544 0.432; C 2.003 0.875 0.375; C 1.573 1.253 -0.934; C 1.348 0.067 -1.683; C 1.636 -1.055 -0.842; H 2.349 -1.141 1.292; H 2.262 1.555 1.187; H 1.447 2.273 -1.298; H 1.030 0.020 -2.726; H 1.616 -2.104 -1.139; P -1.510 1.293 0.867; H -2.089 1.063 2.138; H -2.723 1.615 0.211; H -1.081 2.616 1.105"}}, {"species": "CoCp(PH3)⁺", "spin": "quartet", "⟨S²⟩_in_ωB97M-V": 3.76, "spins_relaxed": ["doublet", "quartet"], "electronic_energies_of_other_low_spins_over_this_one_eV": {"doublet": {"ωB97M-V": 0.42, "PBE0-D3(BJ)": 0.46, "r²SCAN-D4": 0.17, "B2GP-PLYP-D3(BJ)": 0.49, "note": "This is a mixture of spins (⟨S²⟩ is 0.97 in ωB97M-V), so the pure doublet's gap may differ much."}}, "starts_relaxed": {"by the learned potential": 44, "by DFT": 4}, "in_ωB97X-D3(BJ)": {"parts": [{"part": "Co", "count": 1, "Hirshfeld_charge_e": 0.37, "Hirshfeld_spin": 2.55}, {"part": "Cp", "count": 1, "distances_Å": {"Co–C": [2.125, 2.128, 2.193, 2.198, 2.246]}, "Hirshfeld_charge_e": 0.21, "Hirshfeld_spin": 0.39}, {"part": "PH3", "count": 1, "distances_Å": {"Co–P": 2.337}, "Hirshfeld_charge_e": 0.42, "Hirshfeld_spin": 0.05}], "angles_degrees": {"Cp–Co–P": [143]}, "zero_point_energy_eV": 3.062, "atoms_Å": "Co 0.000 0.000 0.000; C 1.989 -0.618 0.705; C 2.058 0.780 0.449; C 1.725 0.997 -0.917; C 1.461 -0.274 -1.518; C 1.625 -1.276 -0.511; H 2.188 -1.105 1.660; H 2.306 1.552 1.177; H 1.688 1.963 -1.423; H 1.213 -0.450 -2.566; H 1.523 -2.353 -0.653; P -1.604 1.113 1.284; H -2.375 0.338 2.169; H -2.604 1.810 0.583; H -1.109 2.112 2.139"}}, {"species": "CoCp(PH3)⁻", "spin": "doublet", "⟨S²⟩_in_ωB97M-V": 0.84, "spins_relaxed": ["doublet", "quartet"], "starts_relaxed": {"by the learned potential": 40, "by DFT": 5}, "in_ωB97X-D3(BJ)": {"parts": [{"part": "Co", "count": 1, "Hirshfeld_charge_e": -0.2, "Hirshfeld_spin": 1.14}, {"part": "Cp", "count": 1, "distances_Å": {"Co–C": [2.146, 2.224, 2.225, 2.376, 2.377]}, "Hirshfeld_charge_e": -0.56, "Hirshfeld_spin": 0.01}, {"part": "PH3", "count": 1, "distances_Å": {"Co–P": 2.005}, "Hirshfeld_charge_e": -0.24, "Hirshfeld_spin": -0.15}], "angles_degrees": {"Cp–Co–P": [160]}, "zero_point_energy_eV": 2.961, "atoms_Å": "Co 0.000 0.000 0.000; C 2.024 -0.851 0.350; C 2.311 0.531 0.163; C 1.882 0.899 -1.140; C 1.329 -0.253 -1.767; C 1.432 -1.351 -0.854; H 2.259 -1.435 1.242; H 2.751 1.199 0.907; H 1.936 1.900 -1.574; H 0.937 -0.298 -2.785; H 1.167 -2.389 -1.060; P -1.639 0.853 0.780; H -2.296 0.451 1.997; H -2.909 0.993 0.116; H -1.654 2.238 1.183"}}], "notes_on_the_results": {"doubts": ["ωB97M-V is 0.67 eV from CCSD(T) for e⁻ + CoCp(PH3) → Co(PH3)⁺ + Cp + 2 e⁻ (and over 0.35 eV for 5 more thresholds), so the main value is unsure.", "CCSD(T) is unsure, since its triples move it by 0.70 eV for e⁻ + CoCp(PH3) → Co(PH3)⁺ + Cp + 2 e⁻ (and over 0.6 eV for 1 more threshold).", "In the reference determinant of CCSD(T), CoCp(PH3)⁻ is a mixture of spins (⟨S²⟩ is 1.72, against 0.75 for a pure doublet), which makes CCSD(T) and B2GP-PLYP-D3(BJ) less sure.", "In B2GP-PLYP-D3(BJ), CoCp(PH3)⁻ slid away from the electronic state that it started in.", "The methods disagree on the spin of Co(PH3): the doublet is lower in ωB97M-V, by up to 0.09 eV. The relaxed Co(PH3) is taken as the quartet in every method.", "CoCp⁻ keeps 1 imaginary mode, of up to 175i cm⁻¹, which pushing the atoms that way didn't remove."]}, "run_times": ["ωB97X-D3(BJ) relaxations of a neutral species, with its vibrations, and its single points in four functionals and with spin–orbit coupling, and its ions at that structure, its Hartree–Fock orbitals and its dipole in small fields, in PySCF, 2 runs (11 to 15 atoms): 1,718 to 3,875 s each on 8 vCPUs (AMD EPYC, Intel Xeon).", "CCSD(T) in a quadruple-zeta basis, in PySCF, 5 runs (15 atoms): 3,395 to 9,520 s each on 32 vCPUs (AMD EPYC, Intel Xeon).", "search over the ions' shapes, conformers and spins, with the learned potential OrbMol-v2, 5 runs (4 to 15 atoms): 14 to 90 s each on 4 vCPUs (AMD EPYC).", "ωB97X-D3(BJ) relaxations of a cation, with its vibrations, and its single points in four functionals and with spin–orbit coupling, in PySCF, 2 runs (11 to 15 atoms): 1,761 to 2,150 s each on 8 vCPUs (AMD EPYC, Intel Xeon).", "ωB97X-D3(BJ) relaxations of an anion, with its vibrations, and its single points in four functionals and with spin–orbit coupling, in PySCF, 2 runs (11 to 15 atoms): 2,073 to 4,052 s each on 8 vCPUs (AMD EPYC, Intel Xeon).", "search over shapes, conformers and spins, with the learned potential OrbMol-v2 (5 atoms): 27 s on 4 vCPUs (AMD EPYC).", "ωB97X-D3(BJ) relaxations of a neutral species, with its vibrations, and its single points in four functionals and with spin–orbit coupling, and its ions at that structure, its Hartree–Fock orbitals and its dipole in small fields, in PySCF, 3 runs (4 to 10 atoms): 26 to 567 s each on 4 vCPUs (AMD EPYC).", "CCSD(T) in a quadruple-zeta basis, in PySCF, 6 runs (5 to 10 atoms): 145 to 487 s each on 8 vCPUs (AMD EPYC, Intel Xeon).", "ωB97X-D3(BJ) relaxations of a cation, with its vibrations, and its single points in four functionals and with spin–orbit coupling, in PySCF, 3 runs (4 to 10 atoms): 25 to 537 s each on 4 vCPUs (AMD EPYC).", "ωB97X-D3(BJ) relaxations of an anion, with its vibrations, and its single points in four functionals and with spin–orbit coupling, in PySCF, 2 runs (5 to 10 atoms): 441 to 494 s each on 4 vCPUs (AMD EPYC).", "CCSD(T) in a quadruple-zeta basis, in PySCF, 6 runs (11 atoms): 1,539 to 3,947 s each on 16 vCPUs (AMD EPYC, Intel Xeon).", "CCSD(T) in a quadruple-zeta basis, in PySCF, 2 runs (4 atoms): 8 s each on 4 vCPUs (AMD EPYC).", "ωB97X-D3(BJ) relaxations of an anion, in PySCF (4 atoms): 18 s on 4 vCPUs (AMD EPYC)."]}